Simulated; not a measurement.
{"formula": "La2CoO4", "space_group": "Cmce", "property": "magnetic ground state among collinear orders", "method": {"name": "r²SCAN+U (U = 2.3 eV on Co)", "program": "dft", "known_error": "On oxides and halides with a U in our tests, it told rightly whether a magnet has a net moment or is an antiferromagnet in 158 of 184, missed measured ordered moments by 0.3 μB on average, and gave an order to 10 of 11 that really have none. Its competing phases and elements may have used one too. Put on one zero, their energies agreed within 0.13 meV per atom in nine of ten, but about one magnetic run in fifty ended in another state."}, "notes": ["The moments are spins alone, and a site's is that within a sphere whose radius is about 0.4 of its atom's shortest bond.", "A label such as O2 counts that element's sites, in the structure's order.", "In our tests on oxides, the gap in r²SCAN with a U missed measured ones by 0.5 eV on average, and was about as often too wide as too narrow."], "caution": "Some of these results are doubtful; see the notes after them.", "structure": {"cell": {"a": 5.465, "b": 12.581, "c": 5.672}, "sites": [["La", "8f", 0, 0.1379, 0.4839], ["Co", "4a", 0, 0, 0], ["O", "8e", 0.25, 0.484, 0.25], ["O", "8f", 0, 0.1814, 0.0653]], "relaxed_in": "r²SCAN+U (U = 2.3 eV on Co)", "starting_structure": "a calculated one from the Open Quantum Materials Database"}, "values": {"magnetic_order": "antiferromagnetic", "kind_of_order_is_decided_in_this_method": true, "net_moment_μB_per_formula_unit": 0.0, "site_moments_μB": {"Co": [2.48, -2.48], "O2": [0.03, -0.03]}, "list_of_orders": [{"order": "spins opposed in all of the Co–Co pairs at 3.96 Å, none at 5.71 Å, all at 6.83 Å and none at 6.88 Å", "energy_meV_per_magnetic_atom": -76}, {"order": "the ground state's order (spins opposed in all of the Co–Co pairs at 3.96 Å, none at 5.71 Å, none at 6.83 Å and all at 6.88 Å)", "energy_meV_per_magnetic_atom": -76}, {"order": "spins opposed in half of the Co–Co pairs at 3.96 Å, all at 5.71 Å, half at 6.83 Å and half at 6.88 Å", "energy_meV_per_magnetic_atom": -41}, {"order": "spins opposed in half of the Co–Co pairs at 3.96 Å, none at 5.71 Å, half at 6.83 Å and half at 6.88 Å", "energy_meV_per_magnetic_atom": -41}, {"order": "parallel spins", "energy_meV_per_magnetic_atom": 0}]}, "measured": ["The measured magnetic order is antiferromagnetic (quoted by Jacobs et al., Journal of the American Chemical Society, 2026).", "A real order can be non-collinear, or repeat over a longer distance than any of the few arrangements that are calculated."], "ground_state": {"method": "r²SCAN+U", "program": "dft", "energy_above_hull_meV_per_atom": 13}, "notes_on_the_results": {"notes": ["By their coarse meshes of k-points, the list's energies can be several meV off.", "Spins are opposed in all of the Co–Co pairs at 3.94 Å and in none at 5.46 Å. The spins form alternating (001) layers, 2.8 Å apart. The pairs that O bridges at over 140° are Co–O–Co at 3.94 Å (168°), all opposed.", "This is the lowest state found from nine collinear starts. The list's distances and energies, per Co, are from rougher runs with fewer k-points, on the structure relaxed from parallel spins. With the two compared states relaxed and with the full k-points, this state lies 80 meV per Co below parallel spins. The order that is lowest in the list has no final run to set against this one, so the pattern of the opposed spins is in doubt. The list leaves out further states, from −40 up.", "The electrons with a U may settle in several states, and this is the lowest that a search found in this cell."]}}